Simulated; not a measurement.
{"formula": "K2TcBr2F4", "space_group": "C2/m", "property": "relaxed structure and formation energy", "method": {"name": "r²SCAN", "program": "dft", "known_error": "On oxides and halides in our tests, it missed measured formation enthalpies by 0.07 eV per atom and volumes by 1% on average. Its competing phases and elements may have used any of our builds. Put on one zero, their energies agreed within 0.13 meV per atom in nine of ten, but about one magnetic run in fifty ended in another state."}, "notes": ["The hull is built from a list of measured and predicted phases of these elements, in the same method. Most of those were relaxed by a learned potential and then loosely by DFT, which in a few left the potential's cell as it was.", "In our tests the cohesive energies of 22 transition metals missed by 0.4 eV per atom on average, and a compound carries its elements' errors in proportion.", "The density takes Tc's mass number as 98.", "The formation energy is relative to bcc K, hcp Tc, solid Br₂ and F₂ molecules.", "Our list of phases has no other structure of this formula, so none was compared.", "Technetium has no stable isotope, so this crystal is radioactive.", "Its gap is called direct or indirect in the zone of the magnetic cell, which is twice as large as the crystal's primitive cell and folds its bands.", "r²SCAN can choose the wrong magnetic order, or give one to a crystal that really has none."], "caution": "Some of these results are doubtful; see the notes after them.", "values": {"formation_energy_eV_per_atom": -2.288, "energy_above_hull_meV_per_atom": 50, "cohesive_energy_eV_per_atom": 3.86, "band_gap_eV": 2.22, "gap_is_direct": false, "least_direct_gap_eV": 2.28, "density_g_per_cm3": 3.55, "volume_Å3_per_atom": 21.39, "magnetic_order": "antiferromagnetic", "kind_of_order_is_decided_in_this_method": true, "net_moment_μB_per_formula_unit": 0.0, "dimensions_of_bonding": 3, "is_polar": false, "nearest_neighbours_Å": {"Tc–F": 1.94, "Tc–Br": 2.53, "K–F": 2.72}, "neighbours": {"K": "4 F (2 at 2.72 and 2 at 2.76 Å), 4 Br (2 at 3.26, 1 at 3.43 and 1 at 3.52 Å) and 1 K at 3.38 Å [2 more F at 3.58 Å]", "Tc": "4 F at 1.94 Å and 2 Br at 2.53 Å [TcF₄Br₂ octahedron, angles 85 to 95°]", "Br": "1 Tc at 2.53 Å and 4 K (2 at 3.26, 1 at 3.43 and 1 at 3.52 Å)", "F": "1 Tc at 1.94 Å and 2 K at 2.72 and 2.76 Å"}, "shortest_distances_of_other_pairs_Å": {"K–Tc": 3.88}, "lowest_mixture_of_other_formulas": [{"formula": "K2TcF6", "space_group": "P-3m1", "share_of_atoms": 0.667, "formation_energy_eV_per_atom": -2.863, "structure_is_from": "the Materials Project"}, {"formula": "K2TcBr6", "space_group": "P2_1/c", "share_of_atoms": 0.333, "formation_energy_eV_per_atom": -1.287, "structure_is_by_analogy": true}], "energy_above_that_mixture_meV_per_atom": 50}, "structure": {"cell": {"a": 12.568, "b": 6.084, "c": 5.039, "beta": 92.19}, "sites": [["K", "4i", 0.3768, 0, 0.3539], ["Tc", "2a", 0, 0, 0], ["Br", "4i", 0.186, 0, 0.8227], ["F", "8j", 0.0434, 0.2353, 0.2414]], "relaxed_in": "r²SCAN", "before_relaxation": {"source": "a calculated one from the Alexandria database", "space_group": "C2/m", "cell": {"a": 12.918, "b": 6.113, "c": 5.243, "beta": 92.17}, "sites": [["K", "4i", 0.3754, 0, 0.3683], ["Tc", "2a", 0, 0, 0], ["Br", "4i", 0.1838, 0, 0.8394], ["F", "8j", 0.0401, 0.2358, 0.2404]]}}, "notes_on_the_results": {"notes": ["DFT reaches this structure both by itself and after a learned potential has taken the relaxation's first steps. No distortion of lower symmetry was looked for, except any that an order of spins or orbitals brings, so the crystal may be unstable against one.", "Without a U, the gap in r²SCAN of a compound with moments on an open d shell can be several times too narrow."]}, "run_times": {"relaxation_and_ground_state": ["The learned potential PET-MAD, first guess at the structure, which DFT may not use (9 atoms): 11 s on 4 vCPUs (AMD EPYC).", "r²SCAN single point, 11 runs: from 7 s (9 atoms, 36 k-points, light settings) to 18 s (18 atoms, 16 k-points, spin-polarised, light settings) on 4 vCPUs (Intel Xeon), summing to 2.6 min.", "r²SCAN single point, 4 runs (spin-polarised): from 8 s (18 atoms, 24 k-points, light settings) to 22 s (18 atoms, 96 k-points) on 16 vCPUs (Intel Xeon), summing to 50 s.", "r²SCAN relaxation, 2 runs (9 atoms, spin-polarised): 9 s (36 k-points, 5 steps) and 10 s (48 k-points, 6 steps) on 16 vCPUs (Intel Xeon).", "r²SCAN single point with band energies, 2 runs (18 atoms, 96 k-points, spin-polarised): 25 s (bands at 41 k-points) and 42 s (bands at 65 k-points) on 16 vCPUs (Intel Xeon).", "Together these used 47 vCPU-minutes."]}}